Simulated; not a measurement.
{"series": "ZrO2 with 2 Ba on cation sites and 2 anion vacancies, in a cell of 32 formula units, as a (111) film", "what_changes": "the strain", "about": "These values are gathered from the members' own records, and the series may have further members that aren't given here. A pair of members is compared in the methods that have both. The methods disagree on it if two put it in opposite orders, each by more than any stated margin, and it's otherwise too close to tell if one is within that margin. Signs are counted likewise. A percentage is null where the mean size is within the margin. Agreement between methods doesn't show that they're right.", "quantities": [{"quantity": "the monoclinic (P2₁/c) phase's energy over that of the polar phase in the film's named orientation, in meV per formula unit"}, {"quantity": "the tetragonal (P4₂/nmc) phase's energy over that of the polar phase in the film's named orientation, in meV per formula unit"}, {"quantity": "the best-oriented polar phase's energy over that of the polar phase in the film's named orientation, in meV per formula unit"}, {"quantity": "the polar phase's gap, in eV", "methods_and_checks": ["DFT, from structures that the learned potential PET-MAD proposed. Each semilocal functional has its own relaxations, and any other method is a single point on those of r²SCAN+rVV10. A film is a bulk cell, strained from its own composition's stress-free polar phase. The gap counts a defect's level. The nearest checks against measurements follow. The HSE06 gap, against a film of Hf0.5Zr0.5O2: 6% too high on 1 value (mark 10%). This met our marks."], "agreement": {"margin": 0.03, "all methods": {"on_each_pair's_order": {"agree": 0, "disagree": 0, "too_close_to_tell": 3}}}}, {"quantity": "the barrier to uniform reversal across the cation planes, in meV per formula unit"}, {"quantity": "the barrier on the lowest free path found, in meV per formula unit"}, {"quantity": "the polarisation that reverses across the cation planes, in μC/cm²", "methods_and_checks": ["DFT, from structures that the learned potential PET-MAD proposed. Each semilocal functional has its own relaxations, and any other method is a single point on those of r²SCAN+rVV10. A film is a bulk cell, strained from its own composition's stress-free polar phase. The nearest checks against measurements follow, for r²SCAN+rVV10. The polarisation by the tetragonal route, against spontaneous ones inferred from Y-doped HfO2 films: 12% off on 3 values (mark 20%). This met our marks. That polarisation, against √3 times the remanent one of (111) HfO2 films with Ce, Y or Zr: 2.1 times as large on 5 values (mark 20%); the changes are 46% off; 2 of 2 go the right way. This missed our marks. A remanent value counts only the part of a film that is polar and switches."]}]}